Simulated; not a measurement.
{"formula": "TiTaV4", "space_group": "F-43m", "property": "relaxed structure and formation energy", "method": {"name": "r²SCAN", "program": "dft", "known_error": "On magnetic metals in our tests, it missed measured formation enthalpies by 0.08 eV per atom and volumes by 2% on average. Its competing phases and elements may have used any of our builds. Put on one zero, their energies agreed within 0.13 meV per atom in nine of ten, but about one magnetic run in fifty ended in another state."}, "notes": ["A learned potential took the relaxation's first steps, and DFT finished it. No distortion of lower symmetry was looked for, except any that an order of spins or orbitals brings, so the crystal may be unstable against one.", "The values with spin–orbit coupling rest on a further run, with no atom moved and the spins started along c. All the others leave it out.", "The hull is built from a list of measured and predicted phases of these elements, in the same method. Most of those were relaxed by a learned potential and then loosely by DFT, which in a few left the potential's cell as it was.", "In our tests the cohesive energies of 22 transition metals missed by 0.4 eV per atom on average, and a compound carries its elements' errors in proportion.", "The states at the Fermi level are averaged over about 0.1 eV.", "The formation energy is relative to ω-Ti (lower in r²SCAN than its usual form), bcc Ta and bcc V.", "Our list of phases has no other structure of this formula, so none was compared."], "caution": "Some of these results are doubtful; see the notes after them.", "structure": {"cell": {"a": 7.088}, "sites": [["Ti", "4a", 0, 0, 0], ["Ta", "4c", 0.25, 0.25, 0.25], ["V", "16e", 0.625, 0.625, 0.625]], "relaxed_in": "r²SCAN", "before_relaxation": {"source": "a calculated one from the Alexandria database", "space_group": "F-43m", "cell": {"a": 7.116}, "sites": [["Ti", "4a", 0, 0, 0], ["Ta", "4c", 0.25, 0.25, 0.25], ["V", "16e", 0.6251, 0.6251, 0.6251]]}}, "values": {"formation_energy_eV_per_atom": 0.0, "energy_above_hull_meV_per_atom": 77, "cohesive_energy_eV_per_atom": 5.22, "band_gap_eV": 0.0, "states_at_fermi_level_per_eV_per_atom": 1.81, "unenhanced_sommerfeld_coefficient_mJ_per_K2_per_mol_of_atoms": 4.27, "density_g_per_cm3": 8.07, "volume_Å3_per_atom": 14.84, "magnetic_order": "ferromagnetic", "kind_of_order_is_decided_in_this_method": false, "net_moment_μB_per_formula_unit": 1.47, "formation_energy_with_spin_orbit_eV_per_atom": -0.002, "band_gap_with_spin_orbit_eV": 0.0, "states_at_fermi_level_with_spin_orbit_per_eV_per_atom": 1.92, "dimensions_of_bonding": 3, "is_polar": false, "nearest_neighbours_Å": {"V–V": 2.51, "Ta–V": 2.94, "Ti–V": 2.94}, "neighbours": {"Ti": "12 V at 2.94 Å and 4 Ta at 3.07 Å", "Ta": "12 V at 2.94 Å and 4 Ti at 3.07 Å", "V": "6 V at 2.51 Å, 3 Ta at 2.94 Å and 3 Ti at 2.94 Å [icosahedron]"}, "lowest_mixture_of_other_formulas": [{"formula": "TaV2", "space_group": "P6_3/mmc", "share_of_atoms": 0.5, "formation_energy_eV_per_atom": -0.136, "structure_is_by_analogy": true}, {"formula": "TiV2", "space_group": "I4/mmm", "share_of_atoms": 0.5, "formation_energy_eV_per_atom": -0.016, "structure_is_from": "Alexandria"}], "energy_above_that_mixture_meV_per_atom": 77}, "notes_on_the_results": {"notes": ["The TaV₂ in the mixture lies 15 meV per atom below a measured form, which is in space group Fd-3m (COD 1527465).", "The magnetic order is undecided, since the lowest states are too close to rank with confidence. DFT often gives a metal weak moments that the real one lacks, so this one's may not be real."]}, "run_times": {"relaxation_and_ground_state": ["The learned potential PET-OMat, first guess at the structure, which DFT may not use (6 atoms): 11 s on 4 vCPUs (Intel Xeon).", "r²SCAN single point, 11 runs: from 6 s (6 atoms, 7×7×7 k-mesh, light settings) to 70 s (12 atoms, 216 k-points, spin-polarised, light settings) on 4 vCPUs (AMD EPYC), summing to 4.3 min.", "r²SCAN relaxation (6 atoms, 432 k-points, spin-polarised, 4 steps): 18 s on 4 vCPUs (AMD EPYC).", "r²SCAN single point with band energies (6 atoms, 1,024 k-points, bands at 96 k-points, spin-polarised): 27 s on 4 vCPUs (AMD EPYC).", "r²SCAN single point with density of states (6 atoms, 6×6×6 k-mesh, 12×12×12 k-mesh for the density of states, spin-polarised): 18 s on 4 vCPUs (AMD EPYC).", "r²SCAN+SOC single point with density of states (6 atoms, 6×6×6 k-mesh, 12×12×12 k-mesh for the density of states): 26 s on 16 vCPUs (AMD EPYC).", "Together these used 29 vCPU-minutes."]}}